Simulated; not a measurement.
{"formula": "Rb3Am(PO4)2", "space_group": "P-3m1", "property": "relaxed structure and formation energy", "method": {"name": "r²SCAN", "program": "dft", "known_error": "On compounds of Pa to Cm in our tests, with or without rVV10, it missed over 50 measured formation enthalpies by 0.07 to 0.08 eV per atom and 147 volumes by 2.2% on average."}, "notes": ["DFT took every step of the relaxation. No distortion of lower symmetry was looked for, except any that an order of spins or orbitals brings, so the crystal may be unstable against one.", "The values with spin–orbit coupling rest on a further run, with no atom moved and the spins started along c. All the others leave it out. With Pa to Cm we haven't tested the coupling's effect on the formation energy against measurement, and it can differ much between functionals and between programs.", "The hull is built from a list of measured and predicted phases of these elements, in the same method. Most of those were relaxed by a learned potential and then loosely by DFT, which in a few left the potential's cell as it was.", "In our tests the cohesive energies of Th to Cm missed by up to 1 eV per atom.", "The density takes Am's mass number as 243.", "A label such as Rb1 counts that element's sites, in the structure's order.", "Our list of phases has no other structure of this formula, so none was compared.", "Nearly all the compounds of Am from which the hull is built are copies of like elements' compounds, so a missing competing phase is likelier than usual.", "A partly filled 5f shell has several states in r²SCAN, and a calculation can end in one that is up to 0.1 eV per atom above the lowest, with another gap and another ranking of the magnetic orders. In our tests against measurement, r²SCAN bound trivalent americium too weakly, by about 0.8 eV for each Am atom, and tetravalent by 0.4. So it can make americium divalent where it really isn't.", "The moments on americium are the spins alone, without the orbital moment. In trivalent americium, the usual kind, the orbital moment cancels the spin, so americium may really have no moment.", "Americium has no stable isotope, so this crystal is radioactive.", "Its gap is called direct or indirect in the zone of the magnetic cell, which is twice as large as the crystal's primitive cell and folds its bands. r²SCAN puts the filled 5f levels of americium too high and the empty ones too low, so the real gap may be much wider than r²SCAN's, as it was by 1.5 to 2 eV in our tests of three dioxides.", "With spin–orbit coupling a gap in r²SCAN is usually too narrow, so it needn't be nearer the real one than the gap without.", "r²SCAN can choose the wrong magnetic order, or give one to a crystal that really has none."], "caution": "Some of these results are doubtful; see the notes after them.", "structure": {"cell": {"a": 5.843, "c": 7.995}, "sites": [["Rb", "1a", 0, 0, 0], ["Rb", "2d", "1/3", "2/3", 0.2634], ["Am", "1b", 0, 0, 0.5], ["P", "2d", "1/3", "2/3", 0.7362], ["O", "2d", "1/3", "2/3", 0.9249], ["O", "6i", 0.1893, 0.8107, 0.6674]], "relaxed_in": "r²SCAN", "before_relaxation": {"source": "a guess, made by putting other elements into another crystal's structure, with its cell estimated from like compounds, by learned potentials and a fit to DFT's volumes", "space_group": "P-3m1", "cell": {"a": 5.787, "c": 8.169}, "sites": [["Rb", "1a", 0, 0, 0], ["Rb", "2d", "1/3", "2/3", 0.2496], ["Am", "1b", 0, 0, 0.5], ["P", "2d", "1/3", "2/3", 0.7309], ["O", "2d", "1/3", "2/3", 0.9166], ["O", "6i", 0.1877, 0.8123, 0.6649]]}}, "values": {"formation_energy_eV_per_atom": -2.651, "energy_above_hull_meV_per_atom": 0, "cohesive_energy_eV_per_atom": 5.08, "band_gap_eV": 0.8, "gap_is_direct": true, "least_direct_gap_eV": 0.8, "density_g_per_cm3": 4.84, "volume_Å3_per_atom": 16.88, "magnetic_order": "antiferromagnetic", "kind_of_order_is_decided_in_this_method": false, "net_moment_μB_per_formula_unit": 0.0, "formation_energy_with_spin_orbit_eV_per_atom": -2.662, "band_gap_with_spin_orbit_eV": 0.59, "dimensions_of_bonding": 3, "is_polar": false, "nearest_neighbours_Å": {"P–O": 1.51, "Am–O": 2.34, "Rb–O": 2.71}, "neighbours": {"Rb1": "12 O (6 at 3.28 and 6 at 3.43 Å)", "Rb2": "7 O (1 at 2.71 and 6 at 2.98 Å) [3 more O at 3.54 Å]", "Am": "6 O at 2.34 Å [AmO₆ octahedron]", "P": "4 O (1 at 1.51 and 3 at 1.56 Å)", "O1": "1 P at 1.51 Å and 4 Rb (1 at 2.71 and 3 at 3.43 Å)", "O2": "1 P at 1.56 Å, 1 Am at 2.34 Å and 3 Rb (2 at 2.98 and 1 at 3.28 Å)"}, "shortest_distances_of_other_pairs_Å": {"Rb–Am": 3.87, "Rb–Rb": 3.98}, "lowest_mixture_of_other_formulas": [{"formula": "Rb3PO4", "space_group": "Pnma", "share_of_atoms": 0.571, "formation_energy_eV_per_atom": -2.357, "structure_is_from": "the Materials Project"}, {"formula": "AmPO4", "space_group": "P2_1/c", "share_of_atoms": 0.429, "formation_energy_eV_per_atom": -2.998, "structure_is_by_analogy": true}], "energy_above_that_mixture_meV_per_atom": -20}, "notes_on_the_results": {"notes": ["The lowest orders that were compared lie within 1 meV per magnetic atom of each other, so in this method the crystal would order only below about 10 K, if at all, unless other pairs of spins couple more strongly.", "Through its 6 O, Am shares corners with 6 P. Through its 4 O, P shares corners with 3 Am. That count leaves out Rb.", "The formation energy is relative to bcc Rb, distorted double hcp Am (antiferromagnetic in r²SCAN, unlike the real metal), black P (measured enthalpies usually start from red P or else from white P, which lies higher) and O₂ molecules.", "The relaxed crystal is itself among the listed phases, one built by analogy with a form of Rb₃YP₂O₈.", "The magnetic order is undecided, since the lowest states are too close to rank with confidence.", "The gap depends on the order: in r²SCAN and on the same k-points, another state, with a net moment of 6.0 μB per formula unit, has a gap that is 0.09 eV narrower."]}, "run_times": {"relaxation_and_ground_state": ["r²SCAN single point, 3 runs (14 atoms, spin-polarised): from 34 s (100 k-points, light settings) to 49 s (144 k-points, light settings) on 4 vCPUs (Intel Xeon), summing to 2.1 min.", "r²SCAN single point, 6 runs (spin-polarised): from 13 s (28 atoms, 50 k-points, light settings) to 2.7 min (28 atoms, 120 k-points) on 16 vCPUs, summing to 6.3 min.", "r²SCAN relaxation (14 atoms, 100 k-points, spin-polarised, 9 steps): 55 s on 16 vCPUs (AMD EPYC).", "r²SCAN single point with band energies, 3 runs (28 atoms, spin-polarised): from 92 s (32 k-points, bands at 12 k-points) to 3.6 min (120 k-points, bands at 20 k-points) on 16 vCPUs (Intel Xeon), summing to 8.5 min.", "r²SCAN+SOC single point with band energies, 2 runs (28 atoms, 32 k-points): 10 min (bands at 12 k-points) and 28 min (with a search for the band edges over many further k-points) on 16 vCPUs (Intel Xeon).", "Together these used 14 vCPU-hours."]}}